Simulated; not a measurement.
{"formula": "Fr2HF", "space_group": "I4_1/amd", "property": "electric field gradients and quadrupole couplings", "method": {"name": "r²SCAN+rVV10", "program": "dft", "known_error": "In our tests on 74 crystals, 83 quadrupole couplings of various elements lay typically 10% from the measured ones, and within 25% four times in five, though small ones can be far off."}, "notes": ["The gradients are for atoms at rest. Vzz is the tensor's principal value of largest size. A coupling is the size of eQVzz/h, for the isotope's tabulated quadrupole moment Q (Stone, IAEA, INDC(NDS)-0833, 2021).", "We haven't compared a gradient at Fr with measurement, so the known error doesn't cover it.", "Our tests had no ²H.", "The values leave out spin–orbit coupling.", "The remaining notes are on the crystal's structure and ground state.", "Nearly all the compounds of Fr from which the hull is built are copies of like elements' compounds, so a missing competing phase is likelier than usual.", "The gap in r²SCAN+rVV10 is typically 20 to 30% too narrow, by our tests."], "structure": {"origin_choice": 2, "cell": {"a": 6.214, "c": 12.467}, "sites": [["Fr", "8e", 0, 0.25, 0.1325], ["H", "4a", 0, 0.75, 0.125], ["F", "4b", 0, 0.25, 0.375]], "relaxed_in": "r²SCAN+rVV10", "starting_structure": "a guess, made by putting other elements into another crystal's structure, with its cell estimated from like compounds, by learned potentials and a fit to DFT's volumes"}, "values": {"sites": {"Fr": {"Vzz_1e21_V_per_m2": 0.49, "asymmetry": 0.19}, "H": {"Vzz_1e21_V_per_m2": -0.017, "asymmetry": 0.0, "Vzz_axis": "along c (towards a neighbouring Fr)", "isotope": "2H", "quadrupole_coupling_size_MHz": 0.0012, "highest_NQR_line_MHz": 0.0009}, "F": {"Vzz_1e21_V_per_m2": -0.35, "asymmetry": 0.0}}}, "ground_state": {"method": "r²SCAN+rVV10", "program": "dft", "energy_above_hull_meV_per_atom": 3, "magnetic_order": "none"}, "run_times": {"this_property": ["r²SCAN+rVV10 single point with electric field gradients (8 atoms, 144 k-points): 44 s on 4 vCPUs (Intel Xeon)."]}}